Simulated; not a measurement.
{"material": "amorphous Y₂O₃ on monolayer WS₂", "family": "amorphous insulators on monolayer channels", "design": {"channel": "WS2", "host": "Y", "guest": null, "share": 0.5, "nitrogen": 0}, "what": "one periodic stack of partly crystallised Y₂O₃ and monolayer WS₂, with two interfaces", "formula": "W12Y44H8O70S24", "method": "A stack is periodic, with one perfect trigonal prismatic sheet of 12 formula units between the two faces of a film of the insulator. The film was melted and quenched alone by the learned potential PET-MAD, with every mass set to 25 u, and four hydrogens on each face, which extra anions balance (two H₂O in an oxide). Restraints kept it within 21 Å, the anions apart, and each hydrogen on an anion near its face. That potential, with D3's dispersion, laid the sheet on the film and set the stack's height. Then r²SCAN+rVV10 relaxed its atoms for up to about eight steps at Γ, and r²SCAN at one other k-point lined up the sheet and the film's middle by the potentials at their atoms. The insulator's edges are medians over 6 cells of the glass alone, which PET-MAD quenched and r²SCAN relaxed. They are from PBE0 with 1/ε∞ of exact exchange, in one snapshot of PET-MAD's zero-point and 300 K vibrations. The sheet is cut from the 2H crystal, as r²SCAN+rVV10 relaxes that. Its edges are the free sheet's in HSE06, each moved as spin–orbit coupling moves r²SCAN's. The code is our DFT code, but for the crystal, the spin–orbit shifts and the glass's ε∞, which are VASP's.", "check_against_measurements": {"summary": "This method failed its check, against 20 barriers for holes by photoemission on MoS₂ and WS₂ of one or more layers. A change of insulator was 1.31 eV off (root mean square), where 0.5 was allowed and predicting no change gives 1.28. The values were 1.0 eV off, and the worst, one each of TiO₂ and ZnO, 2.5 eV. Three changes of channel on silica were 0.95 eV off, against 0.57. Six conduction edges by internal photoemission were from 0.4 eV too low to 1.4 eV too high. These figures are from before hydrogen was tethered to the anions in the melt. The channel's gap, which the barrier for electrons subtracts, is unchecked, as are the density, the permittivity and the bonds.", "properties": {}}, "caveats": ["The barriers rest on the dipoles of the film's faces, which the potential and the assumed amount of hydrogen set, and the standard errors leave that out. The potential feels no long-range field, and nothing keeps a film unpolarised. So a stack's barriers are for the film's middle, between faces whose own can differ by 2 eV. An insulator that is grown on a sheet may meet it quite differently, and its screening of the sheet's gap isn't included.", "A stack has a gap if r²SCAN gives it over 0.3 eV at its one k-point. The others are averaged in, and the mean is unsound if they are the majority.", "By our own rule, a cell is partly crystallised if its cations' strongest Bragg peak is over half a perfect crystal's. Glassy ones have 0.15 to 0.4 of it, and some lie between.", "The hybrid's gaps of these glasses can miss those of real films by about 2 eV either way. Silica's is 9.9 eV against a measured 8.9 (Afanas'ev and Stesmans, 2000).", "The quick quench leaves defects in some films, such as molecules of water, or silicon with under four anions."], "caution": "Some of these results are doubtful; see the notes after them.", "against_photoemission": "In this design's mean, the barrier for holes is 1.70 eV below one group's measured value.", "this_stack": {"electron_barrier_ev": 2.826, "hole_barrier_ev": null, "r2scan_gap_at_one_k_point_ev": 1.583}, "mean_of_all_stacks": {"electron_barrier_ev": 3.091, "hole_barrier_ev": null, "percent_with_a_gap": 100.0}, "partly_crystallised": true, "strongest_bragg_peak_of_the_cations": 0.67, "closest_pair_across_without_hydrogen": {"atoms": "S–O", "angstrom": 2.97}, "hydrogens_on_no_anion": 0, "quench_ps": 15.0, "structure_from_learned_potential": {"lattice_angstrom": [[10.97, 0.0, 0.0], [-5.485, 9.5, 0.0], [0.0, 0.0, 24.267]], "sites_fractional": [["W", 0.1881, 0.6759, 0.0488], ["S", 0.857, 0.3428, 0.9841], ["S", 0.8539, 0.3413, 0.1137], ["W", 0.3541, 0.008, 0.0482], ["S", 0.0217, 0.6766, 0.9848], ["S", 0.0213, 0.6742, 0.1132], ["W", 0.1888, 0.1753, 0.0501], ["S", 0.8561, 0.8424, 0.9893], ["S", 0.8547, 0.8416, 0.1151], ["W", 0.3549, 0.5078, 0.0495], ["S", 0.022, 0.1743, 0.9863], ["S", 0.023, 0.1767, 0.1152], ["W", 0.5206, 0.8417, 0.0492], ["S", 0.1888, 0.508, 0.9853], ["S", 0.1891, 0.5109, 0.1139], ["W", 0.5221, 0.343, 0.0485], ["S", 0.1867, 0.0086, 0.985], ["S", 0.1909, 0.0098, 0.1143], ["W", 0.6877, 0.674, 0.0506], ["S", 0.3539, 0.3416, 0.9849], ["S", 0.3565, 0.3422, 0.1137], ["W", 0.8559, 0.0102, 0.0513], ["S", 0.522, 0.6749, 0.9852], ["S", 0.5204, 0.6746, 0.1135], ["W", 0.6892, 0.1761, 0.0483], ["S", 0.3541, 0.8404, 0.9842], ["S", 0.3538, 0.8427, 0.1129], ["W", 0.8555, 0.5082, 0.0494], ["S", 0.5217, 0.1758, 0.9836], ["S", 0.5215, 0.1761, 0.1112], ["W", 0.0238, 0.8427, 0.0507], ["S", 0.6911, 0.5112, 0.986], ["S", 0.6877, 0.5069, 0.1141], ["W", 0.0213, 0.3414, 0.05], ["S", 0.6898, 0.0073, 0.9852], ["S", 0.687, 0.01, 0.1141], ["Y", 0.8738, 0.7195, 0.6886], ["Y", 0.0078, 0.209, 0.586], ["O", 0.0086, 0.3881, 0.4394], ["O", 0.4815, 0.5087, 0.5907], ["O", 0.8049, 0.2456, 0.278], ["O", 0.3957, 0.2262, 0.3311], ["O", 0.5094, 0.6285, 0.8063], ["O", 0.2169, 0.4328, 0.8231], ["O", 0.0856, 0.2257, 0.3474], ["Y", 0.2819, 0.6269, 0.3876], ["O", 0.4463, 0.2498, 0.6352], ["O", 0.0582, 0.1394, 0.7345], ["O", 0.3348, 0.9474, 0.6042], ["Y", 0.3413, 0.67, 0.8485], ["O", 0.5441, 0.7768, 0.4138], ["Y", 0.3779, 0.8681, 0.5304], ["O", 0.9155, 0.1216, 0.506], ["O", 0.6811, 0.7495, 0.5156], ["O", 0.793, 0.0912, 0.4041], ["Y", 0.961, 0.9925, 0.3411], ["Y", 0.9245, 0.4508, 0.6413], ["O", 0.2985, 0.7878, 0.3264], ["Y", 0.1511, 0.9184, 0.4304], ["O", 0.5052, 0.1412, 0.2384], ["O", 0.9111, 0.356, 0.5574], ["O", 0.3276, 0.6111, 0.6904], ["O", 0.1553, 0.8296, 0.5094], ["O", 0.6542, 0.7085, 0.677], ["O", 0.0191, 0.6246, 0.7094], ["O", 0.2705, 0.4192, 0.2363], ["Y", 0.0993, 0.9082, 0.583], ["O", 0.3692, 0.0247, 0.7156], ["O", 0.8076, 0.8483, 0.8698], ["O", 0.9233, 0.7857, 0.7782], ["Y", 0.0601, 0.5791, 0.5012], ["O", 0.3693, 0.0213, 0.4058], ["O", 0.14, 0.6389, 0.5959], ["Y", 0.4228, 0.0139, 0.8033], ["Y", 0.6449, 0.3042, 0.3114], ["O", 0.5723, 0.9307, 0.6736], ["O", 0.3177, 0.4384, 0.4136], ["O", 0.6721, 0.2868, 0.408], ["Y", 0.1212, 0.2504, 0.4513], ["O", 0.4919, 0.8196, 0.223], ["O", 0.7635, 0.5212, 0.6326], ["Y", 0.2841, 0.549, 0.6054], ["Y", 0.5592, 0.9944, 0.406], ["O", 0.2898, 0.6677, 0.4767], ["Y", 0.2897, 0.6344, 0.2523], ["Y", 0.6807, 0.8446, 0.6061], ["O", 0.8725, 0.7942, 0.5953], ["O", 0.3004, 0.7703, 0.7735], ["O", 0.3463, 0.3476, 0.7262], ["O", 0.2222, 0.3802, 0.535], ["Y", 0.7963, 0.5567, 0.4092], ["Y", 0.7224, 0.584, 0.5522], ["O", 0.0829, 0.3727, 0.6492], ["Y", 0.7201, 0.6411, 0.8204], ["O", 0.1003, 0.8878, 0.672], ["Y", 0.7997, 0.2402, 0.483], ["Y", 0.6688, 0.0304, 0.2569], ["Y", 0.2393, 0.7875, 0.6809], ["O", 0.5386, 0.435, 0.4909], ["O", 0.1627, 0.129, 0.6012], ["O", 0.5958, 0.4876, 0.3576], ["Y", 0.7074, 0.992, 0.8507], ["Y", 0.4593, 0.6011, 0.4914], ["O", 0.4585, 0.7443, 0.5677], ["Y", 0.0584, 0.6933, 0.8022], ["O", 0.1305, 0.6078, 0.8681], ["O", 0.7555, 0.9263, 0.7719], ["Y", 0.9415, 0.3216, 0.3492], ["Y", 0.5337, 0.7642, 0.7323], ["Y", 0.9989, 0.3787, 0.8505], ["O", 0.5858, 0.0387, 0.4972], ["Y", 0.3884, 0.3613, 0.8187], ["Y", 0.2389, 0.1244, 0.6887], ["O", 0.6842, 0.5161, 0.7448], ["O", 0.1827, 0.9327, 0.8299], ["O", 0.5685, 0.4721, 0.8779], ["O", 0.845, 0.54, 0.4951], ["O", 0.8567, 0.501, 0.8306], ["O", 0.1073, 0.9127, 0.3291], ["O", 0.0188, 0.0171, 0.4285], ["O", 0.852, 0.4928, 0.3306], ["Y", 0.3611, 0.2889, 0.5556], ["Y", 0.3111, 0.37, 0.3237], ["O", 0.4826, 0.8943, 0.8643], ["Y", 0.6243, 0.7055, 0.3427], ["O", 0.7395, 0.2629, 0.6837], ["O", 0.0531, 0.6816, 0.4099], ["O", 0.1243, 0.5137, 0.3205], ["Y", 0.0552, 0.681, 0.3185], ["Y", 0.1661, 0.3928, 0.733], ["O", 0.9503, 0.338, 0.7637], ["O", 0.4077, 0.6009, 0.3167], ["Y", 0.5439, 0.4634, 0.6739], ["O", 0.1992, 0.1719, 0.8584], ["O", 0.8158, 0.772, 0.3924], ["Y", 0.8194, 0.1154, 0.7189], ["O", 0.7591, 0.909, 0.2956], ["O", 0.1455, 0.7226, 0.2321], ["O", 0.5593, 0.0578, 0.3231], ["O", 0.9268, 0.1522, 0.8594], ["O", 0.6607, 0.1132, 0.7895], ["Y", 0.3397, 0.0054, 0.3085], ["Y", 0.5287, 0.1015, 0.6518], ["Y", 0.7197, 0.3397, 0.772], ["Y", 0.7981, 0.9218, 0.4578], ["O", 0.4946, 0.2396, 0.805], ["Y", 0.9974, 0.0088, 0.8096], ["Y", 0.4609, 0.2741, 0.4223], ["O", 0.8387, 0.0528, 0.6331], ["O", 0.2757, 0.1677, 0.477], ["H", 0.0977, 0.7126, 0.1975], ["H", 0.5223, 0.7923, 0.1902], ["H", 0.4869, 0.166, 0.2025], ["H", 0.2169, 0.3524, 0.208], ["H", 0.8331, 0.8489, 0.908], ["H", 0.5965, 0.406, 0.8898], ["H", 0.1967, 0.9854, 0.8636], ["H", 0.1491, 0.2094, 0.8785]]}, "structure_after_r2scan": {"lattice_angstrom": [[10.97, 0.0, 0.0], [-5.485, 9.5, 0.0], [0.0, 0.0, 24.267]], "sites_fractional": [["W", 0.2584, 0.7484, 0.0479], ["S", 0.9246, 0.4123, 0.9826], ["S", 0.9245, 0.4142, 0.1122], ["W", 0.4245, 0.0806, 0.0485], ["S", 0.0923, 0.7483, 0.9825], ["S", 0.0899, 0.7458, 0.1119], ["W", 0.2578, 0.2473, 0.0488], ["S", 0.9285, 0.9174, 0.9846], ["S", 0.9247, 0.9136, 0.1128], ["W", 0.4247, 0.5796, 0.049], ["S", 0.0912, 0.2468, 0.9835], ["S", 0.0906, 0.2476, 0.113], ["W", 0.5893, 0.913, 0.0488], ["S", 0.2602, 0.5816, 0.9836], ["S", 0.2574, 0.5813, 0.1131], ["W", 0.5914, 0.4147, 0.0472], ["S", 0.2586, 0.081, 0.9837], ["S", 0.2581, 0.0805, 0.1135], ["W", 0.7589, 0.7472, 0.0475], ["S", 0.4224, 0.413, 0.9836], ["S", 0.4259, 0.4133, 0.1133], ["W", 0.924, 0.0812, 0.0485], ["S", 0.5894, 0.7462, 0.9837], ["S", 0.5936, 0.7468, 0.1123], ["W", 0.7576, 0.2467, 0.0479], ["S", 0.4244, 0.915, 0.9837], ["S", 0.4236, 0.9143, 0.1134], ["W", 0.9246, 0.5803, 0.0469], ["S", 0.5909, 0.2467, 0.9829], ["S", 0.5925, 0.2495, 0.1121], ["W", 0.0927, 0.9143, 0.0484], ["S", 0.7586, 0.5814, 0.9823], ["S", 0.7586, 0.5805, 0.112], ["W", 0.0915, 0.414, 0.0479], ["S", 0.7558, 0.0783, 0.9837], ["S", 0.7563, 0.0802, 0.1135], ["Y", 0.8538, 0.6958, 0.688], ["Y", 0.9839, 0.1867, 0.5849], ["O", 0.9897, 0.3673, 0.437], ["O", 0.4595, 0.487, 0.5914], ["O", 0.7823, 0.227, 0.2766], ["O", 0.3759, 0.2072, 0.3251], ["O", 0.4785, 0.6065, 0.8043], ["O", 0.1956, 0.4099, 0.8228], ["O", 0.0562, 0.201, 0.3408], ["Y", 0.2565, 0.5919, 0.3909], ["O", 0.4239, 0.2264, 0.6355], ["O", 0.038, 0.112, 0.7363], ["O", 0.3121, 0.9242, 0.6053], ["Y", 0.3154, 0.6464, 0.8471], ["O", 0.5191, 0.7446, 0.4165], ["Y", 0.3543, 0.8443, 0.5315], ["O", 0.8895, 0.0991, 0.505], ["O", 0.6625, 0.731, 0.5174], ["O", 0.7582, 0.065, 0.4036], ["Y", 0.9347, 0.9674, 0.3407], ["Y", 0.9011, 0.4248, 0.6413], ["O", 0.296, 0.7732, 0.3375], ["Y", 0.1308, 0.9041, 0.4317], ["O", 0.4806, 0.0979, 0.2344], ["O", 0.8888, 0.3334, 0.5561], ["O", 0.3015, 0.5889, 0.6905], ["O", 0.1352, 0.8088, 0.5099], ["O", 0.6322, 0.6857, 0.6795], ["O", 0.9938, 0.5979, 0.7108], ["O", 0.2461, 0.4108, 0.2326], ["Y", 0.0777, 0.8863, 0.5831], ["O", 0.3465, 0.0006, 0.7168], ["O", 0.7875, 0.8272, 0.8737], ["O", 0.9053, 0.7648, 0.7783], ["Y", 0.0362, 0.5554, 0.5026], ["O", 0.3467, 0.0103, 0.405], ["O", 0.1164, 0.6155, 0.5968], ["Y", 0.3999, 0.9895, 0.804], ["Y", 0.6228, 0.2863, 0.3128], ["O", 0.5569, 0.9121, 0.674], ["O", 0.2931, 0.4014, 0.4099], ["O", 0.6517, 0.2771, 0.4085], ["Y", 0.0987, 0.228, 0.4524], ["O", 0.4836, 0.7952, 0.2192], ["O", 0.7404, 0.4964, 0.6334], ["Y", 0.2605, 0.5253, 0.6055], ["Y", 0.5191, 0.9571, 0.4045], ["O", 0.2664, 0.6412, 0.4787], ["Y", 0.2802, 0.6283, 0.2569], ["Y", 0.6612, 0.8215, 0.6071], ["O", 0.8507, 0.7695, 0.5968], ["O", 0.2729, 0.7463, 0.7747], ["O", 0.3266, 0.3239, 0.727], ["O", 0.1984, 0.3556, 0.5351], ["Y", 0.7745, 0.5336, 0.4103], ["Y", 0.7006, 0.5616, 0.5531], ["O", 0.0612, 0.3485, 0.6489], ["Y", 0.6922, 0.642, 0.8136], ["O", 0.078, 0.8637, 0.6718], ["Y", 0.7726, 0.2145, 0.48], ["Y", 0.6438, 0.0114, 0.2601], ["Y", 0.2118, 0.7611, 0.6814], ["O", 0.5156, 0.4166, 0.4907], ["O", 0.1403, 0.1065, 0.6016], ["O", 0.5763, 0.4651, 0.3579], ["Y", 0.6875, 0.9703, 0.8508], ["Y", 0.4427, 0.584, 0.4941], ["O", 0.4375, 0.7226, 0.5693], ["Y", 0.0325, 0.6661, 0.8036], ["O", 0.1088, 0.5851, 0.8722], ["O", 0.7318, 0.8926, 0.7751], ["Y", 0.9213, 0.3026, 0.3471], ["Y", 0.5038, 0.7415, 0.7306], ["Y", 0.9776, 0.3542, 0.849], ["O", 0.5584, 0.0121, 0.495], ["Y", 0.3773, 0.3446, 0.8176], ["Y", 0.2159, 0.0996, 0.6888], ["O", 0.6605, 0.4909, 0.747], ["O", 0.1605, 0.9119, 0.8321], ["O", 0.5714, 0.4686, 0.8739], ["O", 0.8238, 0.5208, 0.4963], ["O", 0.8453, 0.4617, 0.8307], ["O", 0.0855, 0.8924, 0.3324], ["O", 0.9943, 0.9996, 0.4274], ["O", 0.8339, 0.4754, 0.3301], ["Y", 0.3387, 0.266, 0.5557], ["Y", 0.2818, 0.3424, 0.319], ["O", 0.4623, 0.8689, 0.8659], ["Y", 0.6015, 0.6781, 0.345], ["O", 0.7176, 0.2377, 0.6842], ["O", 0.0304, 0.6608, 0.4115], ["O", 0.1046, 0.4994, 0.3187], ["Y", 0.0374, 0.6638, 0.3233], ["Y", 0.1434, 0.3644, 0.7327], ["O", 0.9281, 0.3045, 0.7624], ["O", 0.3868, 0.5752, 0.3168], ["Y", 0.5232, 0.4399, 0.6743], ["O", 0.1852, 0.1574, 0.8582], ["O", 0.7939, 0.7511, 0.3934], ["Y", 0.7956, 0.0868, 0.7186], ["O", 0.7295, 0.8811, 0.2962], ["O", 0.1756, 0.7665, 0.2427], ["O", 0.539, 0.0475, 0.3251], ["O", 0.9078, 0.1291, 0.8629], ["O", 0.6368, 0.0841, 0.7889], ["Y", 0.315, 0.9815, 0.3076], ["Y", 0.505, 0.0782, 0.653], ["Y", 0.6986, 0.3145, 0.7719], ["Y", 0.7713, 0.9009, 0.4571], ["O", 0.4752, 0.2153, 0.808], ["Y", 0.9816, 0.9867, 0.8118], ["Y", 0.4348, 0.2597, 0.4208], ["O", 0.8207, 0.0287, 0.6337], ["O", 0.2511, 0.1452, 0.4776], ["H", 0.14, 0.7749, 0.2074], ["H", 0.5419, 0.7536, 0.2124], ["H", 0.4598, 0.1191, 0.1984], ["H", 0.1768, 0.3468, 0.2069], ["H", 0.8081, 0.8134, 0.9108], ["H", 0.6145, 0.4118, 0.8805], ["H", 0.1837, 0.9785, 0.8622], ["H", 0.1313, 0.1971, 0.8738]]}, "definitions": "The barrier for holes is the channel's valence edge less the insulator's, and that for electrons is the insulator's conduction edge less the channel's. By our own rule, the glass's valence edge passes over one filled level for every 20 anions, which in oxides usually puts it 0.2 to 0.7 eV under the highest, and with nitrogen can put it further. Its conduction edge passes over up to as many empty levels that are spread over fewer than ten atoms.", "notes_on_the_results": {"caveats": ["Half or more of this design's stacks partly crystallised, so its mean barriers aren't those of a wholly amorphous insulator."], "why_null": "The main method's barriers for holes are left null, as their mean misses the measurements on this pair by over 1 eV. So are any other method's that miss by as much, and any estimate that is made from them. Those for electrons share the same line-up and weren't compared, so they're doubtful too."}, "run_times": ["r²SCAN and HSE06 on the channel in our DFT code, 2 runs (3 to 12 atoms): 22 to 28 s each on 16 vCPUs (AMD EPYC, Intel Xeon).", "melt, quench and vibrations of the glass with PET-MAD, 6 runs (100 atoms): 794 to 1,457 s each on 4 vCPUs (AMD EPYC, Intel Xeon).", "r²SCAN relaxation of the glass in our DFT code, 6 runs (100 atoms): 71 to 793 s each on 16 vCPUs (AMD EPYC, Intel Xeon).", "levels of the glass in our DFT code, once with HSE06 and twice with dielectric-dependent PBE0, 6 runs (100 atoms): 268 to 374 s each on 16 vCPUs (AMD EPYC, Intel Xeon).", "melt and quench of the film with PET-MAD, 16 runs (122 atoms): 1,244 to 1,571 s each on 4 vCPUs (AMD EPYC).", "relaxation of the sheet on the film with PET-MAD and D3, 16 runs (158 atoms): 348 to 735 s each on 4 vCPUs (AMD EPYC).", "r²SCAN+rVV10 relaxation of the stack in our DFT code, 16 runs (158 atoms): 58 to 243 s each on 16 vCPUs (AMD EPYC, Intel Xeon)."]}